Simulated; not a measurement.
{"formula": "WSb2O6", "space_group": "P2_1", "property": "Mössbauer parameters", "of": {"nucleus": "121Sb"}, "method": {"name": "r²SCAN", "program": "dft", "known_error": "In our tests its isomer shifts missed 16 measured ones by 0.5 mm/s on average, and its quadrupole couplings missed 83 measured ones of various elements, three of them Sb's, by 10% in the median."}, "notes": ["The parameters are for atoms at rest. Velocities are for the γ ray of 37.13 keV. The coupling is eQVzz, for the ground level's tabulated quadrupole moment Q of −543 mb (Stone, IAEA, INDC(NDS)-0833, 2021). A site's number counts its element's sites in the structure's order.", "The isomer shift is against InSb, from the density at the nucleus by a straight line that is fitted to the measured shifts of 16 sites. In our tests that line put InSb itself at +0.47 mm/s, and not at zero. How well it ranks similar crystals hasn't been tested.", "Spin–orbit coupling is left out, which can move the gradients at and beside W and Sb. In our tests it moved some heavy elements' by next to nothing, and Bi's in Bi₂Se₃ by over half.", "The remaining notes are on the crystal's structure and ground state.", "The gap in r²SCAN is typically 20 to 30% too narrow, by our tests."], "structure": {"cell": {"a": 5.578, "b": 4.989, "c": 9.289, "beta": 96.79}, "sites": [["W", "2a", 0.2432, 0, 0.4904], ["Sb", "2a", 0.1155, 0.5091, 0.1679], ["Sb", "2a", 0.3862, 0.4025, 0.8311], ["O", "2a", 0.0331, 0.6838, 0.5588], ["O", "2a", 0.1108, 0.2736, 0.9338], ["O", "2a", 0.2337, 0.8064, 0.3153], ["O", "2a", 0.2699, 0.096, 0.6877], ["O", "2a", 0.3861, 0.6452, 0.0618], ["O", "2a", 0.463, 0.2372, 0.443]], "relaxed_in": "r²SCAN", "starting_structure": "a calculated one from the Materials Project"}, "values": {"sites": {"Sb1": {"isomer_shift_mm_per_s": -4.76, "quadrupole_coupling_mm_per_s": 16.78, "Vzz_1e21_V_per_m2": -38.3, "asymmetry": 0.36, "Vzz_axis": "at 44° to its shortest bond (to O)"}, "Sb2": {"isomer_shift_mm_per_s": -4.67, "quadrupole_coupling_mm_per_s": 16.2, "Vzz_1e21_V_per_m2": -36.9, "asymmetry": 0.41, "Vzz_axis": "at 46° to its shortest bond (to O)"}}, "mean_isomer_shift_mm_per_s": -4.71}, "ground_state": {"method": "r²SCAN", "program": "dft", "energy_above_hull_meV_per_atom": 0, "magnetic_order": "none"}, "notes_on_the_results": {"notes": ["By Löwdin's projections, Sb1's valence shell holds 1.72 s and 1.83 p electrons, of which the p orbital along the axis of Vzz holds 0.82 electrons, and the two across it 0.50 each on average; Sb2's valence shell holds 1.72 s and 1.82 p electrons, of which the p orbital along the axis of Vzz holds 0.81 electrons, and the two across it 0.50 each on average. These counts move charge from anions to cations, so they compare only between sites with like neighbours, and to about 0.03 electron. In our tests such counts followed large changes of a gradient, but not always those of about 10%. In a few test crystals an s electron was worth about −19 mm/s of shift, and a p electron +1."]}, "run_times": {"this_property": ["r²SCAN single point with electric field gradients (18 atoms, 150 k-points): 14 s on 16 vCPUs (AMD EPYC).", "r²SCAN single point (18 atoms, 150 k-points): 16 s on 16 vCPUs (AMD EPYC).", "Together these used 8.0 vCPU-minutes."]}}